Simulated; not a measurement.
{"property": "adsorption energy beyond DFT", "adsorbate": "F", "adsorbate_name": "fluorine atom", "adsorbate_formula": "F", "surface": "bare cubic TaN(100), distorted", "series": ["Adsorption of single atoms on bare cubic TaN(100), distorted, changing the element", "Adsorption of the radicals CH3, NH2, OH and F on bare cubic TaN(100), distorted, changing the element", "Adsorption of F on the bare (100) faces of cubic nitrides and carbides, changing the compound"], "definition": "The energy of the slab with one adsorbate, less those of the relaxed clean slab and the free adsorbate, so that a negative one means binding. It has no zero-point, thermal or spin–orbit term.", "slab": "The slab was cut from the bulk crystal, with 3 atomic layers. The lowest is held at the bulk's places. The best arrangements from annealing with the learned potential PET-MAD-S were at most 0.01 eV lower in DFT. Its cell has 48 Ta and 48 N, and one adsorbate on one side, which is 0.65 per nm².", "structures": "A value beyond DFT is from single points on r²SCAN+rVV10's lattice and structures, and not at its own minimum. The structure with the adsorbate is the lowest found in which it stays whole, from poses that learned potentials proposed. It is bonded to 1 Ta of the surface.", "methods": {"RPA": "Exact exchange and the RPA's correlation on PBEsol's orbitals, with PAW, cutoffs of 570 eV for the orbitals and 200 eV for the response, and the DFT code's own corrections for that cutoff and for the mesh. It takes the whole slab, without spin, in a cell 20 Å high, with a shifted 2×2 mesh, and the free adsorbate in a box, spin-polarised, with 1 unpaired electron. The slab has Fermi–Dirac smearing of 0.1 eV.", "the functionals": "Plane-wave PAW DFT, with a dipole correction and Gaussian smearing of 0.2 eV, extrapolated to none. r²SCAN+rVV10 relaxed the slabs at a cutoff of 570 eV with a Γ-centred 3×3 mesh. rev-vdW-DF2, vdW-DF2 and RPBE each relaxed the lowest structure and its references again, with no search of its own (so a looser form may be lower in it) and with the slab scaled to its own lattice, at 510 eV (570 for vdW-DF2). The free adsorbate is in a box, at Γ with 0.01 eV of smearing. The DFT code's cutoffs are the middle of a smooth edge, and its single points have its search for lower electronic states. The slab's runs have no spin, and that with the adsorbate was tested for a magnetic state."}, "known_errors": {"beyond DFT": "This sort of face and adsorbate is unchecked against measurements. In tests of convergence alone, a finer mesh or a higher response cutoff moved the RPA by 0.01 eV (1%) on average.", "the functionals": "Against 5 measured energies of small molecules on RuO₂, IrO₂ and TiN, r²SCAN+rVV10 failed our check. It missed them by 0.47 eV on average (41% of their mean), mostly binding too strongly. The other methods' errors in the energies were 31% in rev-vdW-DF2, 17% in vdW-DF2 and 36% in RPBE. None of those adsorbates had F. Against the RPA on its own structures, on Cu, Ru, Mo and TiN, r²SCAN+rVV10 bound molecules more strongly by 0.42 eV on average (44%, in 38 cases), and atoms and radicals by 0.45 eV (12%, in 17). rev-vdW-DF2 did so by 21% and 13%. In 70 random cases, two searches that were at least as thorough as this one differed by over 0.05 eV in five (by up to 1.2 eV, or about 50%), and in a sixth only one of them found a minimum with the molecule whole. So a lower structure is missed in a few per cent or more. In 25 cases, 1.3 to 2 times the area moved the energy by 0.02 eV on average (1%), and 0.19 at most. On ten metallic faces two more held layers moved CO's and O's energies by 0.06 eV on average (2%), and by 0.13 at most. "}, "notes": ["Real cubic TaN has vacancies. This perfect, thin slab distorts, which lifts one top N in four and lowers the energy by about 0.17 eV for each top Ta. That pattern is this cell's, not a measured one, and an adsorbate can change it.", "The energies here count from a higher, metastable form."], "doubts": ["Some of these results are doubtful; see the notes after them."], "adsorption_energy_eV": {"RPA": -5.22, "r²SCAN+rVV10": -5.93, "rev-vdW-DF2": -5.93, "vdW-DF2": -5.78, "RPBE": -5.51}, "agreement": "All the methods agree on the sign.", "structure": {"about": "In Å, from the slab's nearest atom, with z along the outward normal.", "cell_ang": [[12.409, 0.0, 0.0], [0.0, 12.409, 0.0], [0.0, 0.0, 22.0]], "adsorbate": ["F -0.17 -0.03 1.90"], "nearest_atoms_of_the_slab": ["Ta 0.00 0.00 0.00", "N 1.58 1.50 0.27", "N -1.66 1.47 -0.11", "N 1.45 -1.67 0.09", "N -1.65 -1.65 -0.10", "Ta 0.02 2.89 -0.21", "Ta 2.92 -0.09 -0.21", "Ta -3.31 -0.21 -0.19", "Ta 0.05 -3.33 -0.19", "N -0.08 -0.25 -2.28"]}, "notes_on_the_results": {"doubts": ["An atom of the slab more than 5 Å from the adsorbate moved by 0.6 Å, so the value may depend on the size of the cell."]}, "run_times": ["the RPA on PBEsol's orbitals, in the DFT code, 2 runs (96 to 97 atoms): 359 to 545 s each on one H200.", "the RPA on PBEsol's orbitals, in the DFT code (1 atoms): 12 s on one H100."]}